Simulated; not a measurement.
{"formula": "Ti2Co3In", "space_group": "P4/mmm", "property": "magnetocrystalline anisotropy and orbital moments", "method": {"name": "r²SCAN with spin–orbit coupling, in the projected form, by second variation, summed by tetrahedra", "program": "dft", "known_error": "On 20 ferromagnetic metals in our tests, given their measured structures and orders, it had the measured easy direction for 16 and the anisotropy constant within a factor of two for 10, but another order can reverse its sign. r²SCAN has no unique form for spins that can tilt. On 60 random magnets with small cells, in the DFT code but with smearing, older PAW data and coarser k-meshes, the spin–orbit part in its multicollinear form, which we trust less, differed from the projected form's by a median of 21%, and had the other sign for 6. In the projected form, second variation came within 10% of self-consistent runs for 56 of the 58 of those that had both."}, "notes": ["The anisotropy is for 0 K, and includes the dipolar energy. We haven't tested the orbital moments against measurements.", "The remaining notes are on the crystal's structure and ground state.", "r²SCAN puts the magnetic metals Cr, Fe and Co too low in energy beside many of their compounds, so one that has been made can seem unstable, most of all where that element is among its competing phases.", "r²SCAN can give a metal moments that are too large, or that the real one lacks, and can choose the wrong order."], "caution": "The crystal's structure or ground state is in some doubt; see the notes after the results.", "values": {"anisotropy_constant_MJ_per_m3": -0.45, "anisotropy_energy_meV_per_magnetic_atom": -0.078, "easy_plane_at_right_angles_to": "c", "direction_is_clear_of_the_k_point_error": true, "spin_magnetisation_T": 0.16, "orbital_moments_μB": {"spins along c": {"Ti": 0.001, "Co1": 0.041, "Co2": 0.047}, "spins along a": {"Ti": -0.002, "Co1": 0.043, "Co2": 0.052}}}, "structure": {"cell": {"a": 3.037, "c": 9.075}, "sites": [["Ti", "2g", 0, 0, 0.1637], ["Co", "1c", 0.5, 0.5, 0], ["Co", "2h", 0.5, 0.5, 0.3062], ["In", "1b", 0, 0, 0.5]], "relaxed_in": "r²SCAN", "starting_structure": "a calculated one from the Alexandria database"}, "ground_state": {"method": "r²SCAN", "program": "dft", "energy_above_hull_meV_per_atom": 35, "magnetic_order": "ferrimagnetic", "kind_of_order_is_decided_in_this_method": false}, "notes_on_the_results": {"notes": ["In the calculated order, spins are opposed in all of the Co1–Co2 pairs at 2.78 Å and in none of the Co1–Co1 pairs at 3.04 Å. An element's sites are numbered as they come in the structure. The real crystal's pattern can be another.", "Spin–orbit coupling is added to the collinear state by second variation. In r²SCAN the spin moments within atomic spheres are Ti −0.06, Co1 −1.30, Co2 1.32 μB.", "The spins lie in the plane at right angles to c. Along c they cost 0.078 meV per magnetic atom more, so K = −0.45 MJ/m³, to within about 0.01 from the k-points and how they are summed.", "In meV per magnetic atom, the energy along a less that along c is made of −0.062 from spin–orbit coupling in second variation with smearing, +0.001 from removing the smearing and −0.017 from the dipolar fields between the atoms (without a sample's shape). Half the change in each element's spin–orbit energy is Ti +0.004, Co −0.031, In −0.033. That splits what two elements cause together equally between them, and would add up to the first part if second order were exact.", "Orbital moments are means over a site's atoms, projected on orthogonalised (Löwdin) atomic orbitals, in second variation, and positive where parallel to the atom's spin.", "The anisotropy field 2|K|/M would be 7.0 T, but no field, magnetic hardness or energy product is given as a value where μ₀M is under 0.2 T.", "The dipolar part is summed over the spin density of the run without spin–orbit coupling. It leaves out each atom's field on itself, taking an atom to be all the points that lie nearest to it. With touching spheres as the atoms, it would be −0.016 meV per magnetic atom, in place of −0.017.", "In its projected form, r²SCAN sees the spin density only along the direction that is being tested, so a tilt of the spins away from that direction has no exchange field.", "The finest k-mesh has 3,456 points. The directions' energies are summed on it by tetrahedra, which have no smearing but converge more slowly with the k-mesh. The density, the spin and orbital moments and the elements' shares have a Gaussian smearing of 0.1 eV. The PAW data and the cutoff, of 561 eV, are the defaults of the DFT code.", "The remaining notes are on the crystal's structure and ground state.", "Another structure of this formula, one built by analogy with a form of Ti₂Co₃Ga, in space group P-3m1, lies 23 meV per atom below the crystal.", "The magnetic order is undecided, since the lowest states are too close to rank with confidence."]}, "run_times": {"this_property": ["r²SCAN single point (6 atoms, 432 k-points, spin-polarised): 14 s on 4 vCPUs (Intel Xeon).", "NumPy and SciPy, dipolar sum over the spin density: 3 s on 4 vCPUs (Intel Xeon).", "r²SCAN single point with force-theorem magnetic anisotropy, continued from the converged state (6 atoms, 432 k-points, 3,456-point k-mesh for the non-self-consistent bands, spin-polarised): 1.7 min on 4 vCPUs (Intel Xeon).", "Together these used 7.9 vCPU-minutes."]}}